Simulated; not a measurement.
{"formula": "CoSc7I12", "space_group": "R-3", "property": "orbital make-up of the electronic states", "method": {"name": "r²SCAN+rVV10, with Löwdin's projections of the states", "program": "our DFT code", "known_error": "In our tests on 61 crystals, our DFT code and VASP agreed within 0.05 eV on a centre and 1 point on a share nine times in ten, but another choice of orbitals often changes a share by 10 to 60% of itself, and typically moves a centre by 0.1 eV, or by 0.3 for an early metal's d and 0.7 for a metal's p."}, "notes": ["Our DFT code projects the states on free atoms' orbitals, made orthogonal by Löwdin's method, and our own script averages over energy, so counts and shares are approximate.", "A shell's centre is the mean energy of the middle 80% of its filled states, over all its element's atoms, and its marks are the means around their 10% and 90% points. Its count includes its share of the bonds, so a formally empty shell has one too.", "Energies are from the valence-band top, and states are counted down to −12 eV, or −17 for Sc 3d and I 5p. A shell may have gaps between its marks, so its centre is a mean and needn't be a level. Weight in a distant band can pull a mark far out, and the centre too.", "The shares of the highest filled and the lowest empty state are means over any states that are degenerate with them. Those within 0.3 eV can differ, since a flatter band nearby can outweigh that state.", "The rest of the states lies in shells that aren't named, such as most elements' outer s, or in no orbital, as between the atoms. Most metals' empty p shells aren't projected on, so their neighbours' counts and shares take in part of that weight.", "The d shell of Sc is wide enough to take in part of the neighbours' states, so its weight in the filled states can be too high.", "These states are calculated without spin–orbit coupling, which would split I 5p."], "caution": "The crystal's structure or ground state is in some doubt; see the notes after the results.", "values": {"filled_shells": {"Co 3d": {"electrons_per_atom": 7.8, "centre_eV": -1.83, "lower_mark_eV": -2.0, "upper_mark_eV": -1.7}, "Sc 3d": {"electrons_per_atom": 1.8, "centre_eV": -2.25, "lower_mark_eV": -6.4, "upper_mark_eV": -0.1}, "I 5p": {"electrons_per_atom": 5.4, "centre_eV": -3.87, "lower_mark_eV": -5.3, "upper_mark_eV": -2.5}}, "shares_within_0.3_eV_of_the_valence_band_top_percent": {"Sc 3d": 71, "I 5p": 7, "the rest": 21}, "shares_within_0.3_eV_of_the_conduction_band_bottom_percent": {"Sc 3d": 87, "I 5p": 9, "Co 3d": 1, "the rest": 4}, "shares_of_the_highest_filled_state_percent": {"Sc 3d": 71, "I 5p": 9, "the rest": 20}, "shares_of_the_lowest_empty_state_percent": {"Sc 3d": 85, "I 5p": 10, "the rest": 5}}, "structure": {"cell": {"a": 14.811, "c": 10.218}, "sites": [["Co", "3a", 0, 0, 0], ["Sc", "3b", 0, 0, 0.5], ["Sc", "18f", 0.0426, 0.1513, 0.8673], ["I", "18f", 0.0216, 0.5877, 0.6611], ["I", "18f", 0.0513, 0.1779, 0.3359]], "relaxed_in": "r²SCAN+rVV10", "starting_structure": "a calculated one from the Materials Project"}, "ground_state": {"method": "r²SCAN+rVV10", "program": "our DFT code", "energy_above_hull_meV_per_atom": 0, "magnetic_order": "none"}, "notes_on_the_results": {"notes": ["The remaining notes are on the crystal's structure and ground state.", "The ground state's band edges weren't searched for again with spin–orbit coupling, so its gap with that may be too wide.", "In r²SCAN+rVV10, a gap as narrow as this crystal's is often half the real one, or less."]}, "run_times": {"this_property": ["Our DFT code, r²SCAN+rVV10 single point with density of states (20 atoms, 4×4×4 k-mesh, 7×7×7 k-mesh for the density of states): 70 s on 16 vCPUs (AMD EPYC)."]}}